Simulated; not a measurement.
{"formula": "AgSnAsS4", "space_group": "Imma", "property": "orbital make-up of the electronic states", "method": {"name": "r²SCAN, with Löwdin's projections of the states", "program": "our DFT code", "known_error": "In our tests on 61 crystals, our DFT code and VASP agreed within 0.05 eV on a centre and 1 point on a share nine times in ten, but another choice of orbitals often changes a share by 10 to 60% of itself, and typically moves a centre by 0.1 eV, or by 0.3 for an early metal's d and 0.7 for a metal's p."}, "notes": ["Our DFT code projects the states on free atoms' orbitals, made orthogonal by Löwdin's method, and our own script averages over energy, so counts and shares are approximate.", "A shell's centre is the mean energy of the middle 80% of its filled states, over all its element's atoms, and its marks are the means around their 10% and 90% points. Its count includes its share of the bonds, so a formally empty shell has one too.", "Energies are from the valence-band top, and states are counted down to −12 eV, or −17 for Sn 5s, Sn 5p, As 4s, As 4p and S 3p. A shell may have gaps between its marks, so its centre is a mean and needn't be a level. Weight in a distant band can pull a mark far out, and the centre too.", "The shares of the highest filled and the lowest empty state are means over any states that are degenerate with them. Those within 0.3 eV can differ, since a flatter band nearby can outweigh that state.", "The rest of the states lies in shells that aren't named, such as most elements' outer s, or in no orbital, as between the atoms. Most metals' empty p shells aren't projected on, so their neighbours' counts and shares take in part of that weight.", "These states are calculated without spin–orbit coupling, which would split Sn 5p.", "The remaining notes are on the crystal's structure and ground state.", "r²SCAN puts Cu's and Ag's filled d levels too high, so such a compound's gap is typically 0.6 to 1.1 eV too narrow, and can close."], "structure": {"cell": {"a": 7.584, "b": 7.677, "c": 10.659}, "sites": [["Ag", "4e", 0, 0.25, 0.6339], ["Sn", "4a", 0, 0, 0], ["As", "4c", 0.25, 0.25, 0.25], ["S", "8h", 0, 0.0196, 0.2384], ["S", "8i", 0.2315, 0.25, 0.0051]], "relaxed_in": "r²SCAN", "starting_structure": "a calculated one from the Alexandria database"}, "values": {"filled_shells": {"Ag 4d": {"electrons_per_atom": 9.8, "centre_eV": -3.31, "lower_mark_eV": -4.6, "upper_mark_eV": -1.3}, "Sn 5s": {"electrons_per_atom": 1.2, "centre_eV": -8.42, "lower_mark_eV": -14.2, "upper_mark_eV": -5.5}, "Sn 5p": {"electrons_per_atom": 1.9, "centre_eV": null, "lower_mark_eV": null, "upper_mark_eV": -2.5}, "As 4s": {"electrons_per_atom": 2.0, "centre_eV": -9.68, "lower_mark_eV": -14.5, "upper_mark_eV": -0.7}, "As 4p": {"electrons_per_atom": 2.5, "centre_eV": null, "lower_mark_eV": null, "upper_mark_eV": -2.3}, "S 3p": {"electrons_per_atom": 4.6, "centre_eV": -2.98, "lower_mark_eV": -6.0, "upper_mark_eV": -0.7}}, "shares_within_0.3_eV_of_the_valence_band_top_percent": {"S 3p": 73, "As 4s": 15, "Ag 4d": 8, "Sn 5p": 1, "As 4p": 1, "the rest": 3}, "shares_within_0.3_eV_of_the_conduction_band_bottom_percent": {"S 3p": 46, "Sn 5s": 32, "Ag 4d": 5, "Sn 5p": 1, "As 4p": 1, "the rest": 16}, "shares_of_the_highest_filled_state_percent": {"S 3p": 74, "As 4s": 16, "Ag 4d": 8, "the rest": 2}, "shares_of_the_lowest_empty_state_percent": {"S 3p": 45, "Sn 5s": 31, "Ag 4d": 6, "As 4s": 1, "the rest": 17}}, "ground_state": {"method": "r²SCAN", "program": "our DFT code", "energy_above_hull_meV_per_atom": 53, "magnetic_order": "none"}, "notes_on_the_results": {"notes": ["Part of Sn 5p lies far down, among the s bands, which pull its lower mark down to −13.7 eV, and can pull its centre too, which comes out at −6.53 eV, so neither is given as a value.", "Part of As 4p lies far down, among the s bands, which pull its lower mark down to −11.7 eV, and can pull its centre too, which comes out at −4.86 eV, so neither is given as a value."]}, "run_times": {"this_property": ["Our DFT code, r²SCAN single point with density of states (14 atoms, 5×5×5 k-mesh, 9×9×9 k-mesh for the density of states): 22 s on 16 vCPUs (AMD EPYC)."]}}